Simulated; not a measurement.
{"formula": "Ni2W(CN)8", "space_group": "I4/mcm", "property": "surface energy and band edges", "of": {"face": "(1 1 2)", "terminations": ["C2N2, with Ni2W2 at 0.14 Å beneath it as cut", "2 C, with 2 N at 0.35 Å beneath it as cut"]}, "method": {"name": "r²SCAN on a slab, with HSE06 for the band edges that are marked so", "program": "dft", "known_error": "In our tests on ten faces, ionisation energies were on average 0.4 eV off in HSE06 and 0.8 in r²SCAN, and up to 1.1 and 1.7 too low (MgO), and seven faces' affinities 0.3 and 0.4 eV off on average, and up to 0.9 and 1.2; the surface energy is untested."}, "notes": ["The slab has no spin, so any moment that Ni would take up at the face is left out.", "The band edges are the crystal's own, and leave out the face's states in the gap, which either side may hold.", "The cut breaks 3.9 W–C (2.14 Å) and 1.3 Ni–N (1.82 Å) bonds per nm², for the two new faces together.", "The slab's two sides differ, so its energy and stress are their means, and any pair of numbers is in the order of the terminations.", "The slab is bare and stoichiometric. A learned potential (PET-OMat) chose its cut and starting positions, from which r²SCAN relaxed it, with its middle held. A reconstruction may have been missed.", "The values leave out spin–orbit coupling.", "The remaining notes are on the crystal's structure and ground state.", "The gap in r²SCAN is typically 20 to 30% too narrow, by our tests."], "caution": "Some of these results are doubtful; see the notes after them.", "structure": {"cell": {"a": 10.865, "c": 12.64}, "sites": [["Ni", "8h", 0.1852, 0.6852, 0], ["W", "4a", 0, 0, 0.25], ["C", "32m", 0.0658, 0.1492, 0.3452], ["N", "32m", 0.1061, 0.2252, 0.3992]], "relaxed_in": "r²SCAN", "starting_structure": "a measured one from the Crystallography Open Database", "slab": {"atoms": 190, "thickness_A": 24.4, "surface_cell": {"a": 9.95, "b": 15.37, "gamma": 90.0}}}, "values": {"mean_surface_energy_J_per_m2": 0.69, "ionisation_energy_eV": [4.93, 5.63], "electron_affinity_eV": [3.75, 4.45], "ionisation_energy_hse06_eV": [5.11, 5.83], "electron_affinity_hse06_eV": [2.57, 3.3], "empty_surface_states_below_conduction_bottom_eV": 1.05, "mean_tensile_surface_stress_averaged_over_directions_N_per_m": 0.6, "outer_atoms_move_out_from_slab_middle_A": [{"N": 0.24, "C": 0.28}, {"C": -0.91}]}, "ground_state": {"method": "r²SCAN", "program": "dft", "energy_above_hull_meV_per_atom": 420, "magnetic_order": "none"}, "notes_on_the_results": {"notes": ["Relaxing moves C atoms by up to 1.0 Å, so the values are of a face that has rearranged, and may no longer end as it was cut.", "The slab has a gap of at most 0.2 eV, because its faces have states of their own or charge passes between them. Moments or a larger reconstruction could widen the gap and lower the energy.", "Another cut of this face, which the learned potential puts about as low or lower, wasn't calculated to the end or failed a check."]}, "run_times": {"this_property": ["The learned potential PET-OMat, first guess at the structure, which DFT may not use (38 atoms): 11 s on 4 vCPUs (AMD EPYC).", "The learned potential PET-OMat, screening and relaxations of candidate slabs, 5 runs: from 1.8 min (at most 128 atoms, 1 face) to 11 min (at most 128 atoms, 9 faces) on 16 vCPUs (AMD EPYC), summing to 31 min.", "r²SCAN single point, 14 runs (cell with vacuum): from 21 s (76 atoms, 9 k-points) to 9.4 min (190 atoms, 24 k-points) on 16 vCPUs (AMD EPYC), summing to 43 min.", "r²SCAN single point, 2 runs (38 atoms): 29 s (30 k-points) and 36 s (36 k-points) on 4 vCPUs (AMD EPYC).", "r²SCAN single point, 3 runs (38 atoms): from 2.1 min (288 k-points) to 7.2 min (360 k-points) on 4 vCPUs, summing to 12 min.", "r²SCAN single point, 2 runs: 18 s (38 atoms, 42 k-points) and 5.3 min (114 atoms, 24 k-points, cell with vacuum) on 16 vCPUs (AMD EPYC).", "r²SCAN single point (38 atoms, 336 k-points): 6 s on one H100 GPU.", "r²SCAN relaxation in a fixed cell, 2 runs (cell with vacuum): 5 s (76 atoms, 4 k-points, 9 steps) and 12 s (114 atoms, 12 k-points, 7 steps) on one H100 GPU.", "r²SCAN relaxation in a fixed cell, 2 runs (cell with vacuum): 96 s (114 atoms, 2 k-points, 10 steps) and 2.3 min (76 atoms, 16 k-points, 8 steps) on 16 vCPUs.", "r²SCAN relaxation in a fixed cell, 7 runs (cell with vacuum): from 68 s (114 atoms, 4 k-points, 6 steps) to 14 min (190 atoms, 12 k-points, 10 steps) on 16 vCPUs (AMD EPYC), summing to 34 min.", "r²SCAN single point with band energies, 3 runs (cell with vacuum): from 3.7 min (114 atoms, 36 k-points, bands at 14 k-points) to 14 min (190 atoms, 24 k-points, bands at 14 k-points) on 16 vCPUs (AMD EPYC), summing to 23 min.", "r²SCAN single point with band energies, 2 runs (38 atoms, bands at 1 k-point): 19 s (16 k-points) and 23 s (3×3×3 k-mesh) on 4 vCPUs (AMD EPYC).", "HSE06 single point (38 atoms, 3×3×3 k-mesh): 25 s on 32 vCPUs (AMD EPYC).", "HSE06 single point, 3 runs (cell with vacuum): from 8.5 min (76 atoms, 9 k-points) to 18 min (114 atoms, 6 k-points) on 16 vCPUs (AMD EPYC), summing to 35 min.", "Together these used 48 vCPU-hours and 24 s of an H100.", "These runs were for 5 cuts of its faces together."]}}